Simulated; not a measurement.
{"kind": "the pinning of a ferroelectric domain wall by a point defect", "material": "HfO₂", "phase": "the polar orthorhombic phase (Pca2₁), with its long axis a, its polar and spacer layers of oxygen stacked along b, and its polar axis c. Its non-polar parent is taken as the cubic fluorite", "condition": "on its own relaxed lattice", "wall": "180° wall on (010), with the tetragonal pattern kept and the polar layers in register", "domains": "B is A under the operation (−a,b,−c) about a cation's site of the cubic fluorite. The tetragonal pattern is the oxygen columns' alternating shift along a.", "route": "As the wall moves, each oxygen stays within its own tetrahedron of cations.", "defect": "Al in place of Hf paired with a vacancy of O, with a charge of +1", "site": "at (0, 0, 0) and (−0.25, −0.25, −0.25) of the non-polar parent's cell. The oxygen's site has 3 cation neighbours in A and 3 in B", "method": "Plane-wave PAW DFT at 0 K, with no applied field and no zero-point energy, in our DFT code, whose builds are named with the runs below. The main method is r²SCAN+rVV10, on whose forces the structures were relaxed. The periodic cell has 216 sites and two walls, and is 45 Å long. Its vectors are held at the clean cell's, midway through a step. The defect repeats every 7.3 Å along the wall, one to 53 Å², and every energy is for that area. A uniform background balances its charge, with no correction. Its images make a charged sheet, whose field can attract a wall that is more polarisable than a domain. One wall was put at 4 places, 5.0 Å apart. At each, the defect began on its own site, wherever the switching had carried that, and its diffusion wasn't searched. Deep in a domain the defect lies 13.2 Å or more from either wall. Each time DFT relaxed it, the learned potential PET-MAD then relaxed 11 shaken copies, and DFT tried the lowest other forms that it found, and those from the wall's other places, if any. PET-MAD also relaxed up to 22 starts each time with one nearby oxygen moved by about 1 Å. DFT tried up to three low forms from those, and any like forms from the other places, short of a hop, which lowered none of the structures. Switching carries one part of the defect along, and a wall that leaves it behind wasn't calculated. A wall's stated distance leaves out any slide or lean of under a fifth of a step. At its lowest place, the host's moves and any empty site count from a clean cell whose wall lies only about there, which can shift them by 0.1 Å or more. A climbing elastic band joins each place to the next. It began on the clean wall's path, and on another too where PET-MAD found a lower one from other orders of the moving rows. The values in r²SCAN, PBEsol, LDA and HSE06 are single points on the main method's structures, stretched to each one's own lattice, which tend to agree better than separate relaxations would. At this wall the LDA can favour the form halfway through a step, where it usually has no point. So its barriers, which count from a band's ends, can lie far under its highest climbs, as they did by 21 to 69% in three alloys that are rich in Zr. Our DFT code's energies are on a shifted 2×2×1 k-mesh, at a cutoff of 540 eV (510 in HSE06). Its search for lower electronic states was on for each of those points, which were closed shells, without spin.", "numerical_checks": "For 55 cases in AlN, GaN and ZnO, a cell of 1.5 or 2 times the area, with longer columns, changed 54 bindings by 0.012 eV on average (7% of their mean size, and 0.15 eV at most, though some under 0.04 eV rose by half or more), and one by 0.22 eV, or 46% (GaN's N vacancy with a charge of +3, which took another form in the wider cell). But the barrier through the defect, less the clean wall's, fell in 46 of the 47 that have one, on average by about 100% of its mean size, and in nine enough to change its sign. For three defects in PbTiO₃, at 2.25 times the area, those two changes were 27% and 87%. For six at HfO₂'s Pbca wall, at twice the area, they were 7% and 104%, and for a charged vacancy the second changed sign. At another of HfO₂'s (010) walls three bindings fell by 8 to 38%, most for a charged vacancy that had held the wall partway through a step. So barriers, and such bindings, hold only for the cell that is named. Other walls of fluorites, and the niobates, hadn't been compared so. In 16 cases VASP's bindings on the same structures differed by 4% on average. Three times as many shaken copies changed none of 15 defects in AlN, HfO₂ and PbTiO₃ by over 1 meV, but shakes can miss a lower form altogether. Only fluorites can have had such starts, and the method says if they did. ", "series": ["The 180° wall on (010), with the tetragonal pattern kept and the polar layers in register, moving so that each oxygen stays within its own tetrahedron of cations, in HfO₂, on its own relaxed lattice, with a defect at (0, 0, 0) and (−0.25, −0.25, −0.25) of the non-polar parent's cell, in a supercell of 216 sites, changing the defect", "The 180° wall on (010), with the tetragonal pattern kept and the polar layers in register, moving so that each oxygen stays within its own tetrahedron of cations, with Al in place of a cation paired with a vacancy of O, with a charge of +1, at (0, 0, 0) and (−0.25, −0.25, −0.25) of the non-polar parent's cell, in a supercell of 216 sites, changing the crystal"], "lab_check": "No measured wall energy, barrier or binding energy was found for HfO₂ or ZrO₂, so these values are unchecked. Of the first twelve 180° walls calculated in Hf₀.₅Zr₀.₅O₂, the main method's lowest is the one that is locally Pbca, which is the one that has been imaged (PMC8814215). That is a weak test, since earlier calculations agree. A preprint's line scans find more La at two of HfO₂'s walls than in the domains (arXiv:2603.15041), and our mark, set beforehand, was that La paired with a vacancy binds by over 0.05 eV at more than half of the walls. It does so at four of the six that were calculated, one of them by only 0.07 eV, and the other two give no binding, since the vacancy hops. That too is weak, as it tests only a sign, and our rule for telling a hop was settled after those runs.", "doubts": ["Some of these results are doubtful; see the notes after them."], "frame": "The wall lies in the xy plane, with the domain A above it and B below, and a step moves it upwards, so that B grows. From the non-polar parent, A's cations are shifted against its anions towards +x, and B's towards −x, and at a 90° wall both towards +z as well. A row is a line of atoms along x.", "meanings": "The binding energy is how far the lowest of the wall's places lies below the defect deep in the domain that it prefers. It's about zero or negative for a defect that repels the wall. It's counted from the named site, and another may be far lower even in a domain. The highest climb is the largest rise from any place to a later one as the wall passes, where steps beyond those calculated are taken to have the clean barrier.", "binding_energy_eV": {"r²SCAN+rVV10": 0.984, "r²SCAN": 0.886, "PBEsol": 0.883, "LDA": 1.001, "HSE06": 0.862}, "energy_deep_in_B_less_that_deep_in_A_eV": {"r²SCAN+rVV10": -0.697, "r²SCAN": -0.649, "PBEsol": -0.68, "LDA": -0.743, "HSE06": -0.606}, "clean_wall's_barrier_eV": {"r²SCAN+rVV10": 0.264, "r²SCAN": 0.282, "PBEsol": 0.234, "LDA": 0.191, "HSE06": 0.254}, "highest_climb_to_pass_the_defect_upwards_and_downwards_eV": {"r²SCAN+rVV10": [1.247, 1.944], "r²SCAN": [1.168, 1.817], "PBEsol": [1.118, 1.798], "LDA": [1.192, 1.936], "HSE06": [1.116, 1.722]}, "agreement": "The methods agree on the sign of the defect's binding energy to the wall, and span 14% of the largest value. The methods agree on the sign of the highest climb to pass the defect, in the harder direction, less the clean wall's barrier, and span 16% of the largest value.", "as_the_wall_passes": {"states": ["defect deep in A", "wall 0.6 Å above the pair's middle", "defect deep in B"], "energies_eV": {"r²SCAN+rVV10": [0.0, -1.681, -0.697], "r²SCAN": [0.0, -1.535, -0.649], "PBEsol": [0.0, -1.564, -0.68], "LDA": [0.0, -1.745, -0.743], "HSE06": [0.0, -1.468, -0.606]}}, "in_r²SCAN+rVV10": {"clean_wall_energy_mJ_per_m2": 420, "single_domain": {"lattice_Å": {"a": 5.231, "b": 5.018, "c": 5.043}, "change_of_polarisation_as_the_wall_passes_by_Berry_phases_µC_per_cm2": 108.0}, "deep_in_A": {"Al in place of Hf": {"distances_to_the_nearest_counter_ions_Å": [1.83, 1.84, 1.85, 1.87, 2.42, 2.43, 2.76, 3.47], "Bader_charge": 2.59}, "a vacancy of O": {"distances_of_the_nearest_counter_ions_from_the_empty_site_Å": [2.18, 2.23, 2.44, 3.08]}, "from_the_first_part_to_the_second_Å": [-1.79, -1.86, -1.66], "furthest_move_of_a_host_atom": "O, by 0.90 Å"}, "deep_in_B": {"Al in place of Hf": {"distances_to_the_nearest_counter_ions_Å": [1.83, 1.84, 1.88, 1.88, 2.34, 2.34, 3.01, 3.45], "Bader_charge": 2.59}, "a vacancy of O": {"distances_of_the_nearest_counter_ions_from_the_empty_site_Å": [2.25, 2.28, 2.32, 3.16]}, "from_the_first_part_to_the_second_Å": [-0.8, -1.96, -0.96], "furthest_move_of_a_host_atom": "O, by 0.58 Å"}, "at_the_lowest_of_the_wall's_places": {"Al in place of Hf": {"distances_to_the_nearest_counter_ions_Å": [1.82, 1.84, 1.85, 1.86, 2.46, 2.48, 2.77, 3.51], "Bader_charge": 2.59}, "a vacancy of O": {"distances_of_the_nearest_counter_ions_from_the_empty_site_Å": [2.16, 2.28, 2.29, 2.67]}, "from_the_first_part_to_the_second_Å": [-1.12, -1.62, -1.17], "furthest_move_of_a_host_atom": "O, by 0.49 Å"}}, "from_the_last_filled_level_to_the_first_empty_one_on_the_k-mesh_deep_in_A_deep_in_B_and_at_the_lowest_place_eV": {"about": "The charged sheet bends the bands across this cell, which can narrow these by 1 eV or more, and in a squat cell its images can widen them. So they're neither the crystal's gap nor a lone defect's level.", "r²SCAN+rVV10": [3.82, 3.6, 3.9], "HSE06": [4.88, 4.65, 4.95], "with_the_walls_and_no_defect": {"r²SCAN+rVV10": 4.94, "HSE06": 6.09}}, "structure_in_r²SCAN+rVV10": {"about": "The atoms within 3.9 Å of the first-named part of the defect at the lowest of the wall's places, in Å from it.", "atoms": ["Al 0.000 0.000 0.000", "O 0.927 -0.882 -1.294", "O 1.219 0.970 0.983", "O -1.197 -1.133 0.836", "O -1.081 0.980 -1.156", "O -1.299 1.468 1.490", "O 1.389 -1.639 1.242", "O 1.500 1.770 -1.512", "Hf 2.412 -0.096 2.437", "Hf 2.402 0.091 -2.482", "Hf -2.367 2.529 0.132", "Hf 2.437 2.477 0.132", "Hf -2.492 -0.153 2.428", "Hf -0.017 -2.496 2.440", "O 0.628 -0.654 3.386", "Hf -2.558 0.190 -2.502", "Hf -0.057 2.589 -2.547", "O -1.196 -1.119 -3.355", "Hf 0.098 -2.678 -2.601", "O -3.472 -0.909 -1.057", "Hf -2.606 -2.754 0.132", "Hf 2.676 -2.702 0.132", "Hf -0.138 2.822 2.596"]}, "notes_on_the_results": {"doubts": ["Deep in A the defect shifted 1 of the rows beside it by over a third of a reversal.", "At 3 of its places the flat wall was no minimum, and all or part of it moved with no barrier.", "The wall rested on only one side of the defect, so no band passes it, and the highest climb is only an estimate from the clean barrier."]}, "run_times": ["r²SCAN+rVV10 relaxation of the unit cell in our DFT code, with starts or steps proposed by the learned potential PET-MAD, and its Berry phases (12 atoms): 73 s on 8 vCPUs (AMD EPYC).", "r²SCAN+rVV10 relaxations and elastic bands of a clean wall in our DFT code, with starts or steps proposed by the learned potential PET-MAD (108 atoms): 2,751 s on 8 vCPUs (AMD EPYC).", "r²SCAN+rVV10 single points in our DFT code, with a search for lower electronic states (108 atoms): 905 s on 8 vCPUs (AMD EPYC).", "r²SCAN+rVV10 relaxations and elastic bands of the clean wall in the defect's cell, in our DFT code, with starts or steps proposed by the learned potential PET-MAD (216 atoms): 2,625 s on 32 vCPUs (AMD EPYC).", "r²SCAN+rVV10 relaxations of the defect with the wall at one place, in our DFT code, with starts or steps proposed by the learned potential PET-MAD, 6 runs (215 atoms): 471 to 881 s each on 16 vCPUs (AMD EPYC, Intel Xeon).", "r²SCAN+rVV10 relaxations in our DFT code, where the defect's forms at the wall's places differed, from each other's (215 atoms): 1,356 s on 16 vCPUs (AMD EPYC).", "a search by the learned potential PET-MAD for forms of the defect with one anion moved far, and r²SCAN+rVV10 relaxations in our DFT code of any low ones, 6 runs: 216 to 386 s each on 16 vCPUs (AMD EPYC, Intel Xeon).", "r²SCAN+rVV10 single points in our DFT code, with a search for lower electronic states, 2 runs (215 to 216 atoms): 1,195 to 1,847 s each on 16 vCPUs (AMD EPYC, Intel Xeon).", "r²SCAN relaxation of the unit cell in our DFT code, with starts or steps proposed by the learned potential PET-MAD, and its Berry phases (12 atoms): 61 s on 8 vCPUs (AMD EPYC).", "r²SCAN single points in our DFT code, with a search for lower electronic states, 2 runs (215 to 216 atoms): 1,281 to 3,813 s each on 16 vCPUs (AMD EPYC, Intel Xeon).", "PBEsol relaxation of the unit cell in our DFT code, with starts or steps proposed by the learned potential PET-MAD, and its Berry phases (12 atoms): 63 s on 8 vCPUs (AMD EPYC).", "PBEsol single points in our DFT code, with a search for lower electronic states, 2 runs (215 to 216 atoms): 212 to 302 s each on 16 vCPUs (AMD EPYC).", "LDA relaxation of the unit cell in our DFT code, with starts or steps proposed by the learned potential PET-MAD, and its Berry phases (12 atoms): 55 s on 8 vCPUs (AMD EPYC).", "LDA single points in our DFT code, with a search for lower electronic states, 2 runs (215 to 216 atoms): 208 to 310 s each on 16 vCPUs (AMD EPYC).", "HSE06 relaxation of the unit cell in our DFT code, with starts or steps proposed by the learned potential PET-MAD (12 atoms): 63 s on 8 vCPUs (AMD EPYC).", "HSE06 single points in our DFT code, with a search for lower electronic states (216 atoms): 168 s on one H200.", "HSE06 single points in our DFT code, with a search for lower electronic states (215 atoms): 6,270 s on 32 vCPUs (AMD EPYC 9755)."]}